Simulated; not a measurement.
{"property": "how strain changes a hop's barrier", "host": "rutile SnO2", "formula": "SnO2", "defect": "an interstitial Ag", "symbol": "Ag_i", "method": "Plane-wave PAW DFT, in a supercell of 120 sites with one k-point away from Γ, Gaussian smearing of 0.01 eV and no symmetry, at 0 K and without vibrations, dispersion or spin–orbit coupling. The starts are the lowest form and the highest saddle of the lowest path for long-range travel that a search with elastic bands had found in r²SCAN, without strain and with an older build. r²SCAN relaxed the atoms to 0.005 eV/Å without strain, and to 0.01 at each strain of the series. The saddle, to twice those forces, came from a minimum-mode search that tested its curvature and order once but not its ends, and was mostly followed by relaxations across that mode and our own Newton steps along it. HSE06 and PBEsol each moved the atoms again, without strain. Each method has its own lattice and elastic constants, and its cutoff's middle is 570 eV in r²SCAN, 510 eV in HSE06 and 510 eV in PBEsol. Each relaxed cell was searched for lower electronic states, with an open shell's net spin held. A strained one starts from the unstrained structure and magnetic order, so another form may come lower under strain. Dipoles come from the stress less the perfect supercell's, averaged over the defect's own symmetry. Charged formation energies have Kumagai and Oba's correction, with r²SCAN's static permittivity and its slope in the strain. Their dipoles take the band edge's own slope, in place of the program's estimated offset. A barrier is a plain difference of energies.", "known_error": "This kind missed its check against measurements. The main methods missed five measured migration volumes, all small, by 93% of their mean size on average. Only one was in a host with a gap, germanium, where r²SCAN has the right sign but over twice the size. No saddle's anisotropy was checked. A migration volume can depend on the supercell's size, mostly in oxides and Ge. In r²SCAN a larger supercell changed 13 of 77 migration volumes by over 10% and 0.5 Å³, with a median of 19% among those. Ten of them were among the 32 in oxides, and two among the five in Ge.", "definitions": "Strain and stress are positive in tension. The conventional cell's a lies along x and its b in the plane of x and y, and tensors are listed as xx, yy, zz, yz, xz and xy. The elastic dipole is minus the formation energy's slope in the strain, with the atoms' chemical potentials fixed. The relaxation volume is that energy's slope in the pressure, where 1 Å³ is 6.24 meV/GPa. It's the crystal's change of volume at a fixed number of sites. An atom's listed neighbours are only its nearest, and may leave out bonds that are over about a tenth longer. A charged defect's values depend on where its electrons go, and have the Fermi level tied to the valence band's top unless they name the conduction band. Where a strain splits either edge, dipoles and slopes take its mean. The barrier is the saddle's energy over the lowest form's, which needn't lie beside it, and leaves out the defect's formation. The migration dipole is the saddle's less the mean over the lowest form's orientations, and a positive migration volume means that pressure raises the barrier. Under biaxial strain the crystal is a film on the named plane with a free face, and under uniaxial stress a bar along the named direction with free sides, both by linear elasticity. Slopes are for the printed orientation under each equivalent plane or direction. The series takes at each sign the one that lowers the energy most, as if the defect could turn, and does so for the form and the saddle separately, so it gives the easiest copy of this hop, which needn't be enough for long-range travel. The barrier's slopes hold only while a strain splits the lowest form's orientations by less than kT.", "notes": ["This charge needn't be the stable one at a given Fermi level.", "Without strain, one such path runs only along one line, or any equivalent one, and the search found none as low that spreads further.", "All the methods share a supercell and k-point that needn't have the host's symmetry. Where an unpaired electron has nearly equal orbitals to choose from, that can pick one or turn the dipole."], "host_crystal": {"space_group": "P4_2/mnm", "a_b_c_Å": {"r²SCAN": [4.76, 4.76, 3.201], "HSE06": [4.755, 4.755, 3.188], "PBEsol": [4.769, 4.769, 3.212]}, "volume_per_atom_Å3": {"r²SCAN": 12.08, "HSE06": 12.01, "PBEsol": 12.18}, "bulk_modulus_GPa": {"r²SCAN": 203, "HSE06": 206, "PBEsol": 187}, "elastic_constants_in_r²SCAN_GPa": {"C11": 255, "C12": 174, "C13": 152, "C33": 437, "C44": 100, "C66": 205}, "band_gap_eV": {"r²SCAN": 1.78, "HSE06": 2.94, "PBEsol": 0.92}, "gap_under_pressure_meV_per_GPa": {"r²SCAN": 53.5, "HSE06": 55.0, "PBEsol": 53.6}}, "lowest_form": {"charge": 2, "net_spin_μB": 1, "structure_in_r²SCAN": {"point_group_within_0.04_Å": "2/m", "in_words": "One Ag lies between the sites, with 2 O at 2.02 Å, 4 O at 2.33 Å and 2 Sn at 2.70 Å. The host's other largest moves are Sn by 0.32 Å and Sn by 0.32 Å. The largest moments, in μB, are 0.40 on Ag, 0.15 on O and 0.15 on O.", "nearest_atoms_Å": ["Ag 0.00 0.00 0.00", "O -1.11 -1.69 0.00", "O 1.11 1.69 0.00", "O -1.49 0.94 -1.53", "O 1.49 -0.94 1.53", "O 1.49 -0.94 -1.53", "O -1.49 0.94 1.53", "Sn -2.70 0.00 0.00", "Sn 2.70 0.00 0.00"]}, "Bader_charges_and_volumes_in_r²SCAN": "Ag +0.86 e and 12.7 Å³; the perfect host's O -1.31 e and 13.2 Å³; the perfect host's Sn +2.63 e and 9.9 Å³", "elastic_dipole_eV": {"r²SCAN": [18.2, 21.2, 12.7, 0.0, 0.0, -2.1], "HSE06": [18.8, 21.9, 12.0, 0.0, 0.0, -2.4], "PBEsol": [16.5, 19.2, 12.2, 0.0, 0.0, -2.2]}, "relaxation_volume_Å3": {"r²SCAN": 14.5, "HSE06": 14.8, "PBEsol": 14.5}, "relaxation_volume_with_the_Fermi_level_at_the_conduction_band_Å3": {"r²SCAN": 31.7, "HSE06": 32.4, "PBEsol": 31.7}}, "saddle": {"charge": 2, "net_spin_μB": 1, "structure_in_r²SCAN": {"point_group_within_0.04_Å": "-4", "in_words": "One Ag lies between the sites, with 4 O at 2.11 Å and 4 Sn at 2.78 Å. The largest moments, in μB, are 0.37 on Ag, 0.14 on O, 0.14 on O and 0.14 on O.", "nearest_atoms_Å": ["Ag 0.00 0.00 0.00", "O -1.64 1.09 0.75", "O 1.09 1.64 -0.75", "O 1.64 -1.09 0.75", "O -1.09 -1.64 -0.75", "Sn -0.02 2.65 0.84", "Sn 2.65 0.02 -0.84", "Sn 0.02 -2.65 0.84", "Sn -2.65 -0.02 -0.84"]}, "Bader_charges_and_volumes_in_r²SCAN": "Ag +0.81 e and 13.2 Å³", "elastic_dipole_eV": {"r²SCAN": [19.2, 19.2, 10.9, 0.0, 0.0, 0.0], "HSE06": [20.1, 20.1, 10.4, 0.0, 0.0, 0.0], "PBEsol": [17.2, 17.2, 10.3, 0.0, 0.0, 0.0]}, "relaxation_volume_Å3": {"r²SCAN": 14.0, "HSE06": 14.4, "PBEsol": 13.8}, "relaxation_volume_with_the_Fermi_level_at_the_conduction_band_Å3": {"r²SCAN": 31.1, "HSE06": 32.0, "PBEsol": 31.0}}, "hop": {"largest_moves_between_its_ends": "Ag by (0.0, 0.0, -1.6) Å", "barrier_eV": {"r²SCAN": 0.38, "HSE06": 0.39, "PBEsol": 0.35}, "migration_dipole_eV": {"r²SCAN": [-0.4, -0.4, -1.7, 0.0, 0.0, 0.0], "HSE06": [-0.2, -0.2, -1.6, 0.0, 0.0, 0.0], "PBEsol": [-0.6, -0.6, -1.8, 0.0, 0.0, 0.0]}, "migration_volume_Å3": {"r²SCAN": -0.5, "HSE06": -0.4, "PBEsol": -0.7}, "slopes_of_the_barrier": {"meV_per_%_of_biaxial_strain": {"(0 0 1)": {"r²SCAN": -3, "HSE06": -6, "PBEsol": 0}}, "meV_per_%_of_strain_under_uniaxial_stress": {"[1 0 0], [0 1 0]": {"r²SCAN": -1, "HSE06": -1, "PBEsol": 0}}}, "classical_rates_with_an_assumed_prefactor_of_1e13_per_s": {"at_400_°C": {"log10_of_hops_per_s": {"r²SCAN": 10.2, "HSE06": 10.1, "PBEsol": 10.4}, "factor_at_1_GPa_of_pressure": {"r²SCAN": 1.1, "HSE06": 1.0, "PBEsol": 1.1}, "range_of_the_methods_in_decades": 0.3}}}, "agreement_of_the_methods": "Each of the defect's volumes and slopes has 3 methods. Of the 5 that aren't close to zero, they agree on every sign, and their range is a median 3% of the largest size.", "series_in_r²SCAN": {"hydrostatic_pressure": {"volume_change_%": [-1.5, 0.0, 1.5], "pressure_GPa": [3.18, 0.0, -2.92], "lowest_form": {"mean_distance_from_Ag_to_its_2_nearest_O_Å": [2.016, 2.018, 2.02]}, "saddle": {"mean_distance_from_Ag_to_its_4_nearest_O_Å": [2.102, 2.106, 2.11]}, "barrier_eV": [0.367, 0.378, 0.387]}, "biaxial_strain_on_(0 0 1)": {"strain_%": [-2.0, -1.0, 0.0, 1.0, 2.0], "stress_GPa": [-6.9, -3.34, 0.0, 3.11, 6.0], "volume_change_per_unit_strain": 1.31, "lowest_form": {"mean_distance_from_Ag_to_its_2_nearest_O_Å": [2.013, 2.015, 2.018, 2.021, 2.026]}, "saddle": {"mean_distance_from_Ag_to_its_4_nearest_O_Å": [2.1, 2.103, 2.106, 2.11, 2.114]}, "barrier_eV": [0.383, 0.381, 0.378, 0.374, 0.367]}, "uniaxial_stress_along_[1 0 0]_unless_another_is_named": {"strain_%": [-1.0, 0.0, 1.0], "stress_GPa": [-1.27, 0.0, 1.29], "volume_change_per_unit_strain": 0.26, "lowest_form": {"direction": ["[1 0 0]", null, "[0 1 0]"], "mean_distance_from_Ag_to_its_2_nearest_O_Å": [2.022, 2.018, 2.023]}, "saddle": {"mean_distance_from_Ag_to_its_4_nearest_O_Å": [2.105, 2.106, 2.107]}, "barrier_eV": [0.403, 0.378, 0.402]}}, "run_times": ["r²SCAN relaxation and search for lower states of the perfect supercell, in the DFT code (120 atoms): 69 s on 8 vCPUs (AMD EPYC).", "r²SCAN relaxation and search for lower states, in the DFT code (121 atoms): 251 s on 8 vCPUs (AMD EPYC 9755).", "r²SCAN relaxations and searches for lower states under strain of the perfect supercell, in the DFT code, 4 runs (120 atoms): 148 to 257 s each on 8 vCPUs (AMD EPYC, Intel Xeon).", "r²SCAN relaxations and searches for lower states under strain, in the DFT code (121 atoms): 1,509 s on 8 vCPUs (AMD EPYC 9755).", "r²SCAN saddle search and search for lower states, in the DFT code (121 atoms): 1,222 s on 8 vCPUs (AMD EPYC 9755).", "r²SCAN saddle searches and searches for lower states under strain, in the DFT code (121 atoms): 2,795 s on 8 vCPUs (AMD EPYC 9755).", "HSE06 relaxation and search for lower states of the perfect supercell, in the DFT code (120 atoms): 27 s on one H200.", "HSE06 relaxation and search for lower states, in the DFT code (121 atoms): 26 s on one H100.", "HSE06 saddle search and search for lower states, in the DFT code (121 atoms): 25 s on one H100.", "PBEsol relaxation and search for lower states of the perfect supercell, in the DFT code (120 atoms): 44 s on 8 vCPUs (AMD EPYC).", "PBEsol relaxation and search for lower states, in the DFT code (121 atoms): 139 s on 8 vCPUs (AMD EPYC 9755).", "PBEsol saddle search and search for lower states, in the DFT code (121 atoms): 206 s on 8 vCPUs (Intel Xeon)."]}